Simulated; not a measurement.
{"formula": "BaZnMnF6", "space_group": "P312", "property": "surface energy and band edges", "of": {"face": "(1 0 -1 0)", "terminations": ["half a plane of BaF2, with Zn at 1.55 Å beneath it as cut", "half a plane of BaF2, with Mn at 1.62 Å beneath it as cut"]}, "method": {"name": "r²SCAN+U (U = 1.7 eV on Mn) on a slab, with HSE06 for the band edges that are marked so", "program": "dft", "known_error": "Magnets with a gap are untested, and on ten faces of other crystals ionisation energies were on average 0.8 eV too low in r²SCAN and 0.4 eV off in HSE06, and up to 1.7 and 1.1 too low. No slab in those tests had a U."}, "notes": ["The slab was started in the crystal's magnetic order, and no other was tried at the face.", "The band edges are the crystal's own, and leave out the face's states in the gap, which either side may hold.", "The moments are sizes, for each element's outermost atoms, however deep those lie. Each is within a sphere whose radius is about 0.4 of its atom's shortest bond, so a change in that bond at the face changes the value by that alone.", "The cut leaves half of one plane on each side, and a face that ends in a whole plane can have very different values.", "The cut breaks 6.6 Ba–F (2.62 Å), 3.3 Mn–F (2.12 Å) and 3.3 Zn–F (2.04 Å) bonds per nm², for the two new faces together.", "The slab's two sides differ, so its energy and stress are their means, and any pair of numbers is in the order of the terminations.", "With a U, the d or f electrons at a face may have several states, and no other was sought.", "The slab is bare and stoichiometric. A learned potential (PET-OMat) chose its cut and starting positions, from which r²SCAN+U relaxed it, with its middle held. A reconstruction may have been missed.", "The remaining notes are on the crystal's structure and ground state.", "In our tests on five chlorides and bromides, the gap in r²SCAN with a U was up to 1.5 eV too narrow. We have tested no fluoride, whose gap may be several eV too narrow.", "r²SCAN+U can choose the wrong magnetic order, or give one to a crystal that really has none."], "caution": "The crystal's structure or ground state is in some doubt; see the notes after the results.", "structure": {"cell": {"a": 5.486, "c": 5.552}, "sites": [["Ba", "1a", 0, 0, 0], ["Zn", "1d", "1/3", "2/3", 0.5], ["Mn", "1f", "2/3", "1/3", 0.5], ["F", "6l", 0.0111, 0.3799, 0.293]], "relaxed_in": "r²SCAN+U (U = 1.7 eV on Mn)", "starting_structure": "a calculated one from the Alexandria database", "slab": {"atoms": 90, "thickness_A": 23.8, "surface_cell": {"a": 5.49, "b": 11.1, "gamma": 90.0}}}, "values": {"mean_surface_energy_J_per_m2": 0.59, "ionisation_energy_eV": [5.86, 5.76], "electron_affinity_eV": [2.29, 2.19], "ionisation_energy_hse06_eV": [6.63, 6.53], "electron_affinity_hse06_eV": [1.88, 1.78], "filled_surface_states_above_valence_top_eV": 0.24, "mean_tensile_surface_stress_averaged_over_directions_N_per_m": 0.0, "outer_atoms_move_out_from_slab_middle_A": [{"Ba": -0.69, "F": -0.06}, {"Ba": -0.68, "F": -0.09}], "moment_within_spheres_of_topmost_atoms_μB": [{"Mn": 4.17}, {"Mn": 4.09}], "their_moment_within_spheres_in_the_crystal_μB": [{"Mn": 4.26}, {"Mn": 4.26}]}, "ground_state": {"method": "r²SCAN+U", "program": "dft", "energy_above_hull_meV_per_atom": 29, "magnetic_order": "ferromagnetic", "kind_of_order_is_decided_in_this_method": false}, "notes_on_the_results": {"notes": ["Another cut of this face gives 0.63 J/m², as the mean of its two sides.", "The remaining notes are on the crystal's structure and ground state.", "The magnetic order is undecided, since the lowest states are too close to rank with confidence.", "The gap depends on the order: in r²SCAN+U and on the same k-points, another state, with opposed spins and no net moment, has a gap that is 0.14 eV wider."]}, "run_times": {"this_property": ["The learned potential PET-OMat, first guess at the structure, which DFT may not use (9 atoms): 11 s on 4 vCPUs (Intel Xeon).", "The learned potential PET-OMat, screening and relaxations of candidate slabs, 3 runs (at most 96 atoms): from 74 s (1 face) to 5.1 min (12 faces) on 16 vCPUs, summing to 7.7 min.", "r²SCAN+U single point, 14 runs (spin-polarised, cell with vacuum): from 19 s (27 atoms, 12 k-points) to 2.4 min (45 atoms, 12 k-points) on 16 vCPUs (Intel Xeon), summing to 14 min.", "r²SCAN+U single point, 5 runs (spin-polarised): from 19 s (9 atoms, 108 k-points) to 59 s (18 atoms, 48 k-points) on 4 vCPUs (Intel Xeon), summing to 3.3 min.", "r²SCAN+U relaxation in a fixed cell, 8 runs (spin-polarised, cell with vacuum): from 34 s (45 atoms, 9 k-points, 5 steps) to 2.1 min (90 atoms, 6 k-points, 8 steps) on 16 vCPUs (Intel Xeon), summing to 8.9 min.", "r²SCAN+U single point with band energies, 4 runs (spin-polarised, cell with vacuum): from 96 s (54 atoms, 12 k-points, bands at 18 k-points) to 3.4 min (90 atoms, 8 k-points, bands at 22 k-points) on 16 vCPUs (Intel Xeon), summing to 10 min.", "r²SCAN+U single point with band energies (9 atoms, 4×4×4 k-mesh, bands at 1 k-point, spin-polarised): 14 s on 4 vCPUs (Intel Xeon).", "HSE06 single point with band energies (9 atoms, 4×4×4 k-mesh, bands at 2 k-points, spin-polarised): 57 s on 16 vCPUs (AMD EPYC).", "HSE06 single point, 4 runs (spin-polarised, cell with vacuum): from 83 s (27 atoms, 6 k-points) to 5.1 min (54 atoms, 6 k-points) on 16 vCPUs (Intel Xeon), summing to 12 min.", "Together these used 14 vCPU-hours.", "These runs were for 4 cuts of its faces together."]}}